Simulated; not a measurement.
{"formula": "HfGe2", "space_group": "Cmcm", "property": "surface energy and work function", "of": {"face": "(0 0 1)", "termination": "half a plane of HfGe2, with HfGe2 at 1.87 Å beneath it as cut"}, "method": {"name": "r²SCAN on a slab", "program": "dft", "known_error": "In our r²SCAN tests, work functions were 0.2 eV too low on average and up to 0.7 (37 faces of 16 crystals), and five elements' mean surface energies within 21% of measurement; compounds' are untested."}, "notes": ["The surface stress is rough: in our test on one face of a metal, it went from 0.8 to 1.9 N/m with the mesh and the thickness.", "The cut leaves half of one plane on each side, and a face that ends in a whole plane can have very different values.", "The cut breaks 21.1 Hf–Ge (2.76 to 2.86 Å), 10.5 Ge–Ge (2.58 to 2.66 Å) and 3.5 Hf–Hf (3.71 Å) bonds per nm², for the two new faces together.", "The slab is bare and stoichiometric. A learned potential (PET-OMat) chose its cut and starting positions, from which r²SCAN relaxed it. A reconstruction may have been missed, and no other thickness was tried.", "The values leave out spin–orbit coupling."], "values": {"surface_energy_J_per_m2": 1.18, "work_function_eV": 4.4, "tensile_surface_stress_averaged_over_directions_N_per_m": 2.1, "outer_atoms_move_out_from_slab_middle_A": {"Ge": {"least": -0.02, "greatest": 0.08}, "Hf": -0.23}}, "structure": {"cell": {"a": 3.788, "b": 15.047, "c": 3.746}, "sites": [["Hf", "4c", 0, 0.1065, 0.25], ["Ge", "4c", 0, 0.4409, 0.25], ["Ge", "4c", 0, 0.7498, 0.25]], "relaxed_in": "r²SCAN", "starting_structure": "a measured one from the Crystallography Open Database", "slab": {"atoms": 48, "thickness_A": 15.0, "surface_cell": {"a": 3.79, "b": 15.05, "gamma": 90.0}}}, "ground_state": {"method": "r²SCAN", "program": "dft", "energy_above_hull_meV_per_atom": 0, "magnetic_order": "none"}, "notes_on_the_results": {"notes": ["Another cut of this face gives 1.15 J/m²."]}, "run_times": {"this_property": ["The learned potential PET-OMat, first guess at the structure, which DFT may not use (6 atoms): 15 s on 4 vCPUs (Intel Xeon).", "The learned potential PET-OMat, screening and relaxations of candidate slabs, 3 runs (at most 112 atoms): from 24 s (1 face) to 1.8 min (13 faces) on 16 vCPUs (AMD EPYC), summing to 2.8 min.", "r²SCAN relaxation in a fixed cell, 4 runs (cell with vacuum): from 26 s (12 atoms, 100 k-points, 3 steps) to 15 min (48 atoms, 30 k-points, 5 steps) on 16 vCPUs (AMD EPYC), summing to 22 min.", "r²SCAN single point, 8 runs: from 14 s (12 atoms, 225 k-points, cell with vacuum) to 5.3 min (48 atoms, 60 k-points, cell with vacuum) on 16 vCPUs, summing to 10 min.", "Together these used 9.4 vCPU-hours.", "These runs were for 4 cuts of its faces together."]}}